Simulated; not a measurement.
{"formula": "C5H6MnN8", "space_group": "Fdd2", "property": "magnetic ground state among collinear orders", "method": {"name": "r²SCAN+rVV10", "program": "dft", "known_error": "On insulators without a U in our tests, it told rightly whether a magnet has a net moment or is an antiferromagnet in 124 of 135, missed measured ordered moments by 0.4 μB on average, and gave an order to 9 of 22 that really have none. Its competing phases and elements may have used any of our builds. Put on one zero, their energies agreed within 0.13 meV per atom in nine of ten, but about one magnetic run in fifty ended in another state."}, "notes": ["The moments are spins alone, and a site's is that within a sphere whose radius is about 0.4 of its atom's shortest bond.", "A label such as N3 counts that element's sites, in the structure's order.", "r²SCAN makes azides too stable beside N₂. So an azide can seem stable though the real one would release energy by giving off N₂.", "Without a U, the gap in r²SCAN+rVV10 of a compound with moments on an open d shell can be several times too narrow."], "caution": "Some of these results are doubtful; see the notes after them.", "values": {"magnetic_order": "antiferromagnetic", "kind_of_order_is_decided_in_this_method": true, "net_moment_μB_per_formula_unit": 0.0, "site_moments_μB": {"Mn": [4.08, -4.08], "N3": [0.04, -0.04]}, "list_of_orders": [{"order": "the ground state's order (spins opposed in none of the Mn–Mn pairs at 3.41 Å and all at 5.96 Å)", "energy_meV_per_magnetic_atom": -26}, {"order": "spins opposed in all of the Mn–Mn pairs at 3.41 Å and all at 5.96 Å", "energy_meV_per_magnetic_atom": -20}, {"order": "spins opposed in all of the Mn–Mn pairs at 3.41 Å and 3/4 at 5.96 Å", "energy_meV_per_magnetic_atom": -14.0}, {"order": "spins opposed in none of the Mn–Mn pairs at 3.41 Å and half at 5.96 Å", "energy_meV_per_magnetic_atom": -13.4}, {"order": "parallel spins", "energy_meV_per_magnetic_atom": 0}]}, "structure": {"cell": {"a": 15.709, "b": 29.677, "c": 7.323}, "sites": [["Mn", "16b", 0.0201, 0.0565, -0.0001], ["C", "16b", 0.0555, 0.4343, 0.103], ["C", "16b", 0.061, 0.4321, 0.9127], ["C", "16b", 0.0814, 0.0502, 0.4002], ["C", "16b", 0.0861, 0.0492, 0.5887], ["C", "16b", 0.1056, 0.1726, 0.5748], ["N", "16b", 0.0089, 0.0598, 0.3121], ["N", "16b", 0.0168, 0.0568, 0.6903], ["N", "16b", 0.0206, 0.2298, 0.1733], ["N", "16b", 0.0382, 0.3784, 0.4784], ["N", "16b", 0.0712, 0.357, 0.364], ["N", "16b", 0.0855, 0.4904, 0.4999], ["N", "16b", 0.0911, 0.2348, 0.2106], ["N", "16b", 0.1037, 0.3351, 0.2501], ["H", "16b", 0.0685, 0.1499, 0.6609], ["H", "16b", 0.0688, 0.2037, 0.5615], ["H", "16b", 0.1121, 0.4287, 0.185], ["H", "16b", 0.1044, 0.2922, 0.9082], ["H", "16b", 0.1138, 0.1577, 0.44], ["H", "16b", 0.1129, 0.2928, 0.5689]], "relaxed_in": "r²SCAN+rVV10", "starting_structure": "a measured one from the Crystallography Open Database"}, "ground_state": {"method": "r²SCAN+rVV10", "program": "dft", "energy_above_hull_meV_per_atom": 303}, "notes_on_the_results": {"notes": ["By their coarse meshes of k-points, the list's energies can be several meV off.", "Its volume ends 5% smaller than in the measured structure from which it began.", "Spins are parallel out to 3.41 Å, and opposed in all of the Mn–Mn pairs at 5.94 Å and in none at 7.32 Å. The spins form (010) layers 3.4 to 4.1 Å apart, two up and two down.", "This is the lowest state found from nine collinear starts. The list's distances and energies, per Mn, are from rougher runs with fewer k-points, on the structure relaxed from parallel spins. With the two compared states relaxed and with the full k-points, this state lies 28 meV per Mn below parallel spins. The list leaves out further states, from −10.1 up."]}}